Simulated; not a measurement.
{"material": "amorphous Al₂SiO₅", "defect": "W in place of Al", "method": "These results are calculated by density functional theory, in the hybrid HSE06 unless a key names another functional. The film is modelled by 6 periodic cells, with no surface, which were chosen from 8 for a low energy, a wide gap and few dangling bonds. First the learned potential PET-MAD-S 1.6 quenched them from the melt at about 70 K/ps, with springs to keep hot anions from pairing. r²SCAN then aged each by keeping whichever of over 100 local disturbances lowered it, and r²SCAN+rVV10 relaxed it to zero stress. Plain r²SCAN then relaxed its atoms once more. Each site is a random Al atom of a cell. The film only relaxes about the defect, and isn't melted or annealed with it, so an impurity that was there during growth may be bonded otherwise. Our plane-wave PAW DFT code relaxed each charge at fixed volume and spin, first in r²SCAN (500 eV) from distorted starts and from the neighbouring charges' structures, and then in HSE06 (450 eV) from the best of those, at the k-point (¼, ¼, ¼), with Γ too for the band edges. Spin–orbit coupling and zero-point motion are left out. Charged cells have Kumagai and Oba's correction, and vertical levels that of Gake et al., both in our own code, with the film's dielectric constants from perturbation theory in r²SCAN, at Γ in one to three of its cells.", "known_error": "In our tests, mostly on vacancies, H and main-group guests in oxides and nitrides, a site's thermodynamic level in HSE06 moved by 0.05 eV in VASP at the same structures (root mean square), by 0.2 in a cell four times as large, and by 0.2 with 60% more starts, which moved a mean of six sites by 0.1. Most hardly moved, and a few by 1 eV or more. Those starts moved HSE06's vertical levels by 0.4 eV, and formation energies in both HSE06 and r²SCAN by 0.2, apart from two sites in Si₃N₄. Where we compared them, HSE06's gaps of such cells lay from about 1.5 eV under measured ones (SiO₂ and AlN) to about 1 over (Nb₂O₅), so whether a level near an edge is in a real film's gap isn't settled.", "check_against_measurements": "In HSE06, eleven vertical levels in amorphous oxides were 0.9 eV from measured absorption, photoemission and detrapping energies (root mean square), which misses our bar of 0.6, though an absorption also has the attraction that these leave out. The error in a change was 1.2 eV, against 2.1 for predicting none. HSE06's thermodynamic levels in two silicate glasses failed against redox potentials in melts: under 80% of pairs were in order, and changes were worse than predicting none. A melt compensates each charge and these cells don't, and the errors follow the defect's charge, by about 1 eV for each unit.", "warnings": ["Some of these results are doubtful; see the notes after them."], "definitions": "A level is the Fermi level at which two relaxed charges are equal in energy, whatever barrier lies between them. A vertical level keeps the atoms of its first charge, and has no attraction between electron and hole. Each method's edges are its own highest filled and lowest empty levels of the same cell with nothing added. They can be tail states, and they and the film's own traps can lie on the miscoordinated atoms that a fast quench leaves. U is the level at which a charge gains an electron less that at which it loses one. It is given only at sites where every carrier is on or beside the defect, and the spin on the W changes in both steps with no bond between anions made or broken, so its mean needn't be the difference of the mean levels. A carrier counts as spread if under about half of it lies in a sphere of 15 atoms' volume. So small a cell can't hold a shallow, hydrogen-like state. A state with no unpaired electron is spin-restricted. Each method has its own state of each charge, which is the lowest that it found, except that one with a spread carrier has to be 0.7 eV lower to count, and one with a carrier trapped elsewhere 0.5 eV. Charges that weren't tried can be lower, as the film itself can trap further carriers. A bond is any contact within 0.45 Å of the covalent radii's sum that no third atom bridges at over 80°. Formation energies have the Fermi level at the method's own valence edge, and exchange atoms with bcc W and fcc Al. They leave out what the glass itself gained, where undoing the defect shows a gain. If the W held all the change, its formal valence would be the charge plus 3. An atom's spin or share is that in its Voronoi cell.", "charges_tried": ["+2", "+1", "0", "−1"], "charges_left_out_as_too_large_for_the_cell": ["+3"], "site": "1 of 6", "place_angstrom": [4.69, -0.07, 9.98], "bonds_of_the_Al_that_was_there_in_r2scan": "O at 1.69, O at 1.75, O at 1.76, O at 1.79 Å", "the_host_cells_atoms_by_number_of_bonds_in_r2scan": {"Al": {"4": 12, "5": 13, "6": 3}, "O": {"2": 24, "3": 45, "4": 1}, "Si": {"4": 14}}, "structure_before_relaxing_made_from_the_r2scan_host": {"lattice_angstrom": [[10.888, -0.079, 0.118], [-0.082, 11.377, -0.015], [0.118, -0.008, 10.495]], "positions_angstrom": {"Al1": [5.5, 3.49, 6.56], "Al2": [3.25, 6.73, 4.83], "Al3": [6.66, 0.63, 7.4], "Al4": [4.6, 1.28, 4.13], "Al5": [5.58, 9.27, 8.54], "Al6": [2.95, 8.2, 7.09], "Al7": [7.07, 10.8, 4.66], "Al8": [3.41, 3.93, 8.96], "Al9": [7.32, 7.3, 9.79], "Al10": [5.55, 6.61, 2.05], "Al11": [2.22, 10.09, 4.27], "Al12": [3.29, 8.35, 0.02], "Al13": [9.61, 1.82, 4.29], "Al14": [3.8, 2.05, 1.01], "Al15": [4.62, 9.95, 5.51], "Al16": [9.02, 7.96, 2.28], "Al17": [9.33, 3.24, 0.22], "Al18": [4.74, 3.98, 3.48], "Al19": [0.73, 3.46, 8.5], "Al20": [0.29, 7.69, 0.63], "Al21": [0.45, 5.85, 3.08], "Al22": [9.62, 0.6, 8.81], "Al23": [5.57, 4.76, 10.39], "Al24": [9.42, -0.14, 6.18], "Al25": [1.47, 1.46, 10.24], "Al26": [2.8, 3.67, 5.83], "Al27": [2.96, 6.21, 1.85], "O28": [5.91, 11.35, 5.91], "O29": [1.87, 6.25, 0.49], "O30": [9.1, 10.78, 9.96], "O31": [1.72, 8.86, 0.59], "O32": [4.51, 9.3, 7.14], "O33": [0.99, 4.33, 2.47], "O34": [4.35, 5.15, 2.04], "O35": [3.22, 8.73, 5.03], "O36": [10.42, 9.11, 1.55], "O37": [6.43, 4.31, 2.99], "O38": [10.54, 5.6, 7.31], "O39": [1.7, 6.98, 6.1], "O40": [3.65, 11.17, 4.59], "O41": [5.31, 0.79, 0.88], "O42": [8.51, 4.02, 7.63], "O43": [0.67, 11.32, 0.34], "O44": [1.83, 0.62, 6.98], "O45": [5.75, 11.18, 8.64], "O46": [1.2, 3.31, 6.74], "O47": [8.55, 3.14, 4.03], "O48": [3.86, 3.46, 7.25], "O49": [7.46, 1.96, 1.91], "O50": [10.23, 4.3, 9.44], "O51": [8.65, 0.37, 4.58], "O52": [5.95, 7.41, 8.39], "O53": [0.13, 1.73, 8.78], "O54": [10.65, 5.82, 4.75], "O55": [7.1, 9.13, 9.48], "O56": [8.29, 8.26, 0.65], "O57": [6.04, 5.1, 6.8], "O58": [0.31, 7.16, 9.46], "O59": [4.07, 7.54, 1.37], "O60": [4.59, 5.35, 8.96], "O61": [3.29, 0.87, 10.16], "O62": [10.76, 2.5, 0.82], "O63": [1.71, 10.34, 2.67], "O64": [2.11, 6.65, 3.3], "O65": [5.18, 2.76, 5.01], "O66": [10.33, 6.69, 2.04], "O67": [6.23, 6.29, 0.43], "O68": [0.82, 10.29, 5.3], "O69": [8.49, 6.39, 8.93], "O70": [5.0, 6.9, 3.96], "O71": [6.0, 9.29, 4.45], "O72": [4.32, 2.37, 2.73], "O73": [2.09, 2.12, 1.46], "O74": [2.94, 7.51, 8.95], "O75": [10.37, 10.71, 7.55], "O76": [4.47, 9.56, 9.96], "O77": [8.22, 9.8, 5.94], "O78": [1.95, 5.09, 8.53], "O79": [2.09, 2.92, 9.43], "O80": [8.64, 4.15, 1.52], "O81": [7.24, 10.61, 1.37], "O82": [10.53, 1.4, 5.81], "O83": [4.4, 3.42, 10.45], "O84": [9.08, 8.65, 3.85], "O85": [10.01, 7.87, 6.25], "O86": [4.07, 6.78, 6.61], "O87": [3.51, 4.82, 4.71], "O88": [7.44, 7.35, 5.41], "O89": [6.46, 2.4, 7.64], "O90": [2.37, 2.19, 4.96], "O91": [6.1, 0.36, 3.41], "O92": [8.39, 0.65, 7.43], "O93": [6.95, 4.0, 9.73], "O94": [1.82, 9.41, 7.62], "O95": [7.05, 7.41, 2.75], "O96": [10.97, 1.81, 3.29], "O97": [8.54, 2.11, 9.55], "Si98": [5.19, 6.17, 7.63], "Si99": [6.59, 0.62, 1.87], "Si100": [9.37, 5.23, 8.34], "Si101": [0.11, 6.65, 5.99], "Si102": [1.21, 1.78, 6.04], "Si103": [7.61, 3.11, 8.62], "Si104": [8.76, 8.36, 5.39], "Si105": [0.76, 2.8, 2.06], "Si106": [6.39, 7.7, 4.22], "Si107": [1.0, 10.53, 6.9], "Si108": [7.76, 3.45, 2.67], "Si109": [1.74, 6.44, 9.34], "Si110": [7.97, 9.81, 0.13], "Si111": [0.88, 10.13, 1.33], "W112": [4.69, -0.07, 9.98]}}, "gap_in_hse06_ev": 5.77, "gap_in_r2scan_ev": 4.63, "levels": [{"charges": "+2/+1", "above_valence_edge_in_hse06_ev": 2.46, "below_conduction_edge_in_hse06_ev": 3.32, "above_valence_edge_in_r2scan_ev": 1.69}, {"charges": "+1/0", "above_valence_edge_in_hse06_ev": 3.73, "below_conduction_edge_in_hse06_ev": 2.04, "above_valence_edge_in_r2scan_ev": 2.95}, {"charges": "0/−1", "above_valence_edge_in_hse06_ev": 4.6, "below_conduction_edge_in_hse06_ev": 1.17, "above_valence_edge_in_r2scan_ev": 3.67}], "vertical_levels": [{"from_charge": "+2", "to_charge": "+1", "above_valence_edge_in_hse06_ev": 3.88, "below_conduction_edge_in_hse06_ev": 1.9}, {"from_charge": "+1", "to_charge": "+2", "above_valence_edge_in_hse06_ev": 0.98, "below_conduction_edge_in_hse06_ev": 4.79}, {"from_charge": "+1", "to_charge": "0", "above_valence_edge_in_hse06_ev": 5.28, "below_conduction_edge_in_hse06_ev": 0.49}, {"from_charge": "0", "to_charge": "+1", "above_valence_edge_in_hse06_ev": 1.92, "below_conduction_edge_in_hse06_ev": 3.85}, {"from_charge": "0", "to_charge": "−1", "above_valence_edge_in_hse06_ev": 6.05, "below_conduction_edge_in_hse06_ev": -0.28, "notes_on_hse06": ["Here it lies within the conduction band."]}, {"from_charge": "−1", "to_charge": "0", "above_valence_edge_in_hse06_ev": 2.75, "below_conduction_edge_in_hse06_ev": 3.02}], "u_by_charge_in_hse06_ev": {"+1": 1.28, "0": 0.87}, "states_in_hse06": [{"charge": "+2", "unpaired_electrons": 1, "carriers": "on or beside the defect", "lowest_of_the_charges_tried_at_fermi_levels": "below 2.46 eV", "formation_energy_in_r2scan_ev": 2.26, "correction_included_in_hse06_ev": 1.33, "bonds_of_the_added_W": "O at 1.69, O at 1.91, O at 1.92, O at 1.93, O at 2.28 Å", "atoms_with_most_spin": [{"atom": "W112", "spin": 0.76}], "other_minima": [{"uncorrected_energy_over_this_in_hse06_ev": 0.13, "unpaired_electrons": 1}], "unpaired_electrons_tried_in_either_method": [1], "starts": {"HSE06": 2, "r²SCAN": 8}, "largest_force_ev_per_angstrom": 0.017, "relaxed_positions_of_atoms_that_moved_over_0.15_angstrom": {"Al3": [6.71, 0.62, 7.23], "Al4": [3.93, 1.58, 4.44], "Al5": [5.69, 9.15, 8.3], "Al7": [7.21, 10.64, 4.59], "Al14": [3.74, 2.42, 1.31], "Al18": [4.76, 4.13, 3.64], "Al25": [1.2, 1.52, 10.22], "Al26": [2.74, 3.81, 5.96], "O28": [5.99, 11.29, 5.78], "O41": [4.95, 0.99, 1.17], "O43": [0.79, 11.29, 0.26], "O45": [5.82, 11.06, 8.46], "O47": [8.53, 2.99, 3.99], "O49": [7.25, 2.03, 1.84], "O51": [8.77, 0.26, 4.6], "O54": [10.76, 5.63, 4.75], "O55": [7.27, 9.09, 9.16], "O56": [8.09, 8.48, 0.72], "O61": [3.36, 0.55, 9.61], "O65": [5.08, 2.76, 5.12], "O72": [4.07, 2.59, 2.98], "O76": [4.63, 9.41, 9.81], "O81": [6.66, 10.91, 0.57], "O84": [8.95, 8.76, 3.8], "O85": [10.08, 7.81, 6.07], "O91": [6.48, -0.13, 3.16], "Si110": [7.87, 9.89, -0.1], "W112": [4.86, -0.07, 10.06]}}, {"charge": "+1", "unpaired_electrons": 2, "carriers": "on or beside the defect", "lowest_of_the_charges_tried_at_fermi_levels": "above 2.46 eV and below 3.73 eV", "formation_energy_in_r2scan_ev": 3.96, "correction_included_in_hse06_ev": 0.41, "bonds_of_the_added_W": "O at 1.76, O at 1.95, O at 1.99, O at 1.99, O at 2.37 Å", "atoms_with_most_spin": [{"atom": "W112", "spin": 1.5}, {"atom": "O76", "spin": 0.12, "from_the_added_atom_angstrom": 2.0, "bonds": "Al at 1.73, Al at 1.81, W at 1.99 Å"}], "other_minima": [{"uncorrected_energy_over_this_in_hse06_ev": 0.14, "unpaired_electrons": 0}, {"uncorrected_energy_over_this_in_hse06_ev": 0.16, "unpaired_electrons": 0}], "unpaired_electrons_tried_in_either_method": [0, 2], "starts": {"HSE06": 5, "r²SCAN": 17}, "largest_force_ev_per_angstrom": 0.031, "relaxed_positions_of_atoms_that_moved_over_0.15_angstrom": {"Al3": [6.72, 0.59, 7.23], "Al4": [3.9, 1.59, 4.42], "Al5": [5.68, 9.18, 8.32], "Al7": [7.24, 10.62, 4.57], "Al14": [3.75, 2.34, 1.29], "Al18": [4.74, 4.13, 3.63], "Al26": [2.75, 3.81, 5.98], "O28": [6.02, 11.3, 5.75], "O41": [4.89, 0.91, 1.27], "O45": [5.79, 11.05, 8.41], "O47": [8.5, 2.95, 3.99], "O49": [7.19, 2.01, 1.84], "O51": [8.8, 0.24, 4.61], "O54": [10.76, 5.61, 4.76], "O55": [7.3, 9.08, 9.12], "O56": [8.06, 8.49, 0.71], "O61": [3.22, 0.79, 9.82], "O65": [5.05, 2.76, 5.13], "O71": [6.03, 9.15, 4.52], "O72": [4.04, 2.61, 2.97], "O76": [4.67, 9.39, 9.81], "O81": [6.66, 10.91, 0.52], "O84": [8.92, 8.76, 3.79], "O85": [10.09, 7.81, 6.05], "O88": [7.52, 7.23, 5.37], "O90": [2.37, 2.24, 5.12], "O91": [6.57, -0.21, 3.11], "Si99": [6.46, 0.6, 1.79], "Si102": [1.18, 1.81, 6.2], "Si110": [7.84, 9.91, -0.12]}}, {"charge": "0", "unpaired_electrons": 3, "carriers": "on or beside the defect", "lowest_of_the_charges_tried_at_fermi_levels": "above 3.73 eV and below 4.60 eV", "formation_energy_in_r2scan_ev": 6.9, "bonds_of_the_added_W": "O at 1.84, O at 1.96, O at 2.02, O at 2.06 Å", "atoms_with_most_spin": [{"atom": "W112", "spin": 2.31}, {"atom": "O45", "spin": 0.14, "from_the_added_atom_angstrom": 2.0, "bonds": "Al at 1.70, Al at 1.85, W at 2.02 Å"}, {"atom": "O41", "spin": 0.14, "from_the_added_atom_angstrom": 2.1, "bonds": "Si at 1.62, Al at 1.91, W at 2.06 Å"}, {"atom": "O76", "spin": 0.12, "from_the_added_atom_angstrom": 2.0, "bonds": "Al at 1.72, Al at 1.78, W at 1.96 Å"}], "other_minima": [{"uncorrected_energy_over_this_in_hse06_ev": 0.24, "unpaired_electrons": 1}], "unpaired_electrons_tried_in_either_method": [1, 3], "starts": {"HSE06": 3, "r²SCAN": 18}, "largest_force_ev_per_angstrom": 0.028, "relaxed_positions_of_atoms_that_moved_over_0.15_angstrom": {"Al5": [5.72, 9.11, 8.37], "Al14": [3.8, 2.21, 1.11], "O41": [5.38, 1.16, 0.88], "O45": [5.91, 10.94, 8.52], "O49": [7.64, 1.95, 1.98], "O52": [6.06, 7.31, 8.27], "O55": [7.21, 9.02, 9.39], "O61": [3.29, 0.94, 10.43], "O73": [2.08, 2.28, 1.5], "O76": [4.6, 9.24, 9.76], "O81": [7.14, 10.67, 1.23], "O83": [4.32, 3.56, 10.5], "W112": [4.69, -0.2, 10.05]}}, {"charge": "−1", "unpaired_electrons": 2, "carriers": "on or beside the defect", "lowest_of_the_charges_tried_at_fermi_levels": "above 4.60 eV", "formation_energy_in_r2scan_ev": 10.57, "correction_included_in_hse06_ev": 0.04, "bonds_of_the_added_W": "O at 1.84, O at 1.99, O at 2.04, O at 2.07 Å", "atoms_with_most_spin": [{"atom": "W112", "spin": 1.61}, {"atom": "O41", "spin": 0.11, "from_the_added_atom_angstrom": 2.1, "bonds": "Si at 1.62, Al at 1.92, W at 2.07 Å"}], "other_minima": [{"uncorrected_energy_over_this_in_hse06_ev": 0.14, "unpaired_electrons": 2}, {"uncorrected_energy_over_this_in_hse06_ev": 0.34, "unpaired_electrons": 0}, {"uncorrected_energy_over_this_in_hse06_ev": 0.71, "unpaired_electrons": 4}], "unpaired_electrons_tried_in_either_method": [0, 2, 4], "starts": {"HSE06": 4, "r²SCAN": 23}, "largest_force_ev_per_angstrom": 0.007, "relaxed_positions_of_atoms_that_moved_over_0.15_angstrom": {"Al5": [5.65, 9.08, 8.38], "Al12": [3.62, 9.01, 0.76], "Al14": [3.79, 2.19, 1.09], "Al20": [0.45, 7.64, 0.7], "O31": [1.85, 8.86, 0.73], "O32": [4.55, 9.19, 7.0], "O33": [0.84, 4.3, 2.58], "O35": [3.23, 8.73, 4.86], "O41": [5.39, 1.16, 0.87], "O45": [5.84, 10.93, 8.56], "O49": [7.61, 1.95, 2.0], "O52": [6.07, 7.29, 8.25], "O59": [4.21, 7.64, 1.65], "O61": [3.31, 0.93, 10.4], "O74": [2.88, 7.38, 8.73], "O76": [4.51, 9.14, 9.7], "O78": [1.88, 4.99, 8.69], "O79": [2.14, 2.75, 9.32], "O83": [4.29, 3.56, 10.5], "W112": [4.66, -0.3, 10.17]}}], "notes_on_the_results": {"warnings": ["HSE06 often shares a hole between two O in silica, as at five of our six sites of Al there, where spin resonance finds it on one."]}}